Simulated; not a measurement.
{"material": "amorphous SiO₂/largely crystalline HfO₂ with an oxide layer of Be", "family": "dipole layers between amorphous silica and largely crystalline hafnia", "design": {"dopant": "Be", "codopant": null, "share": 50}, "added_cations_1e14_per_cm2": {"Be": 7.26}, "method": "Learned potentials made this structure. NEP89 quenched the two films, and PET-MAD relaxed them, and then, with every mass set to 25 u, melted the middle of the stack at 5000 K, held it at 3200 K for 4.5 ps, cooled it to 1400 K in 9 ps and then to 100 K, and relaxed it. r²SCAN at 500 eV (PAW, Γ point, dipole correction) then relaxed it for up to 12 steps, towards 0.12 eV/Å. Atoms tagged 0 stayed where the potentials put them, and those tagged 2 moved as one body. The undoped stacks' and crystalline oxides' values were calculated beforehand in the DFT code, with the same PAW files. A threshold shift is the vacuum step of a blank, which is the same stack with a layer of HfO₂, less this stack's.", "check_against_measurements": "This method missed its check: for six elements, differences between mean shifts were 0.32 V off, where 0.25 was allowed and predicting no change gives 0.44. That supports a large change's direction, and not its size. The other quantities are unchecked. No measured shift was compared for Be.", "limits": "There is no silicon channel, gate metal or fixed charge, and the layer was put at the interface by hand. The potentials have no explicit long-range electrostatics. PET-MAD's energies favour large dipoles more than r²SCAN's do, so it probably exaggerates differences between layers. The slab's free faces can set its gap. The melt's height is fixed by an assumed volume for each oxide, which the added thickness mostly repeats.", "note": "This is one small glass. Its step scatters from glass to glass by 0.6 to 1.2 V, depending on the layer, so only the mean of many is a prediction. A state's shares are as the DFT code divides it among the atoms, and another division would give other shares.", "zero_of_the_shifts": "The blank only adds HfO₂ to HfO₂, which should shift nothing, yet its vacuum step lies 0.26 ± 0.05 V from that of the stack with no layer, for an unknown cause. So the zero of these shifts is unsure by about that much, and those from the blank were mostly more negative than the measured ones.", "threshold_shift_of_all_cells_V": {"mean": 0.151, "standard_error": 0.078, "cells": 127, "mean_from_the_stack_with_no_layer": 0.411}, "r2SCAN": {"vacuum_step_hafnia_less_silica_eV": -1.287, "slab_gap_eV": 4.21, "highest_filled_state_shares": {"O": 0.95, "Si": 0.0, "Hf": 0.05, "Be": 0.0}, "lowest_empty_state_shares": {"O": 0.41, "Si": 0.0, "Hf": 0.58, "Be": 0.01}, "threshold_shift_V": 0.491, "largest_force_left_eV_per_angstrom": 0.076, "dopants": {"Be": {"effective_coordination_number": 3.5, "oxygen_bond_angstrom": 1.608, "share_of_its_oxygens_on_Si": 0.35, "share_of_its_oxygens_on_Hf": 0.83}}, "Si_O_Si_bridges": 40, "oxygens_on_one_Si": 16, "O_O_bonds": 0}, "structure_from_the_learned_potentials": {"cell_angstrom": [10.5, 10.5, 28.0], "elements": "O Si O O Si O O O Si O O O Si Si O O Si O O Si Si Si O O O O O O O Si Si O O Si O Si Si O Si O O O O O O O Si O O Si O Si O Si O Si O O O Si O O O Si O O Si Si O O O O O O Hf O O Hf O Hf O Hf O O Hf O O O O O O Hf O O Hf Hf O O Hf O Hf O O O O O O Hf Hf Hf O Hf O Hf Hf O Hf O O O O Hf O O O Hf Hf O O Hf O O O Hf O O Hf O O O Hf O O O O O O O Be O O Be Be O Be Be Be Be O Be", "tags": "1110100111100111100000000110110111001101000010001111101001101001000010112221222212112121221121211111221121111122211211221122122112221211122212211111111111111111", "positions_angstrom": [[1.43, 7.427, 14.825], [9.087, 9.251, 12.385], [5.96, 6.162, 9.355], [5.727, 4.44, 7.537], [2.727, 8.096, 11.109], [9.86, 3.636, 6.137], [4.069, 10.345, 7.876], [7.52, 7.675, 10.565], [2.053, 0.636, 10.925], [6.78, 3.754, 9.774], [6.231, 6.958, 12.848], [3.89, 1.062, 5.533], [5.192, 7.603, 6.321], [7.176, 2.19, 9.93], [1.006, 4.667, 10.306], [3.272, 5.65, 9.225], [1.677, 5.913, 9.458], [2.062, 2.992, 5.886], [9.553, 6.292, 6.295], [6.739, 4.906, 8.694], [4.602, 10.347, 6.33], [10.162, 10.208, 6.763], [0.714, 2.523, 8.073], [4.682, 3.587, 5.449], [3.867, 2.398, 7.792], [8.773, 7.711, 12.782], [1.883, 0.947, 12.497], [0.279, 1.008, 5.966], [8.744, 2.022, 9.322], [8.461, 8.602, 9.624], [3.622, 2.554, 6.172], [1.58, 7.136, 10.519], [5.398, 8.654, 17.763], [7.602, 6.868, 11.991], [6.201, 0.14, 6.498], [4.479, 6.776, 9.165], [0.989, 6.572, 16.119], [0.718, 1.341, 10.379], [4.22, 1.172, 8.818], [3.335, 1.238, 10.153], [7.399, 4.626, 5.561], [4.439, 8.884, 5.623], [8.222, 4.952, 8.008], [5.248, 6.187, 5.527], [5.841, 1.379, 9.311], [1.017, 6.368, 8.003], [5.783, 4.693, 5.944], [9.318, 7.638, 8.631], [0.093, 5.574, 18.93], [0.724, 4.318, 11.89], [2.142, 9.554, 10.785], [2.732, 8.162, 14.258], [7.733, 10.023, 15.127], [8.778, 4.847, 6.462], [8.006, 5.305, 11.844], [7.301, 9.563, 7.001], [8.658, 9.953, 6.222], [3.652, 5.112, 13.652], [2.985, 7.889, 12.689], [10.303, 7.266, 7.387], [1.929, 3.434, 12.64], [10.142, 0.188, 8.317], [4.367, 7.405, 7.692], [6.874, 0.195, 13.853], [7.586, 9.566, 8.603], [0.325, 8.695, 6.733], [10.347, 1.604, 9.084], [0.586, 2.57, 6.458], [7.347, 2.122, 11.524], [6.732, 8.081, 6.598], [9.374, 9.384, 10.766], [4.132, 7.855, 10.325], [8.789, 9.508, 20.536], [5.29, 6.786, 20.736], [1.791, 8.26, 22.122], [2.275, 5.867, 16.885], [3.532, 1.864, 22.545], [0.036, 0.423, 21.015], [5.283, 4.256, 20.539], [0.037, 5.672, 21.022], [4.165, 2.499, 14.092], [5.292, 8.259, 22.126], [2.949, 0.995, 16.752], [10.111, 3.095, 12.149], [7.038, 0.422, 21.023], [0.572, 10.036, 16.413], [7.036, 1.861, 22.55], [0.087, 7.454, 17.083], [0.04, 9.555, 22.489], [1.788, 6.785, 20.734], [7.749, 10.158, 12.614], [9.451, 2.216, 18.366], [1.786, 1.536, 20.73], [5.744, 3.357, 18.082], [8.784, 3.008, 22.126], [9.746, 0.325, 15.362], [3.742, 0.092, 18.958], [2.636, 8.447, 17.697], [3.922, 0.694, 14.943], [8.382, 5.966, 16.516], [1.784, 3.007, 22.123], [7.043, 9.555, 22.499], [6.285, 4.223, 13.875], [0.146, 0.59, 18.912], [3.539, 7.116, 22.545], [2.48, 9.798, 14.368], [8.996, 4.153, 14.448], [6.898, 4.792, 17.289], [5.23, 5.958, 14.22], [1.795, 4.473, 18.42], [0.036, 1.861, 22.546], [3.538, 5.672, 21.02], [8.789, 6.786, 20.735], [8.065, 3.566, 12.755], [1.798, 10.209, 17.968], [8.787, 1.538, 20.733], [9.041, 6.887, 18.174], [0.192, 5.258, 15.602], [3.542, 9.558, 22.497], [0.041, 7.113, 22.55], [0.621, 3.016, 17.834], [4.625, 1.627, 17.962], [5.295, 9.506, 20.54], [5.288, 1.534, 20.736], [7.212, 5.842, 18.873], [8.791, 8.259, 22.123], [7.037, 5.671, 21.024], [6.954, 1.828, 14.032], [3.376, 3.105, 18.652], [3.537, 0.422, 21.02], [7.027, 4.304, 22.5], [1.794, 9.507, 20.536], [5.45, 0.831, 16.294], [5.284, 3.01, 22.125], [6.364, 0.428, 18.75], [8.679, 0.931, 17.033], [4.024, 7.136, 17.314], [8.778, 4.258, 20.542], [7.041, 7.112, 22.551], [1.784, 4.256, 20.54], [7.047, 9.937, 17.122], [0.029, 4.304, 22.496], [3.533, 4.307, 22.497], [0.5, 1.488, 14.36], [8.562, 3.594, 17.128], [10.252, 9.79, 13.42], [5.329, 10.249, 13.874], [4.002, 7.631, 15.157], [0.871, 2.222, 12.969], [3.815, 5.587, 18.842], [5.43, 5.802, 16.302], [9.209, 4.63, 15.972], [1.189, 0.077, 13.6], [8.229, 8.638, 17.868], [3.226, 3.701, 13.442], [5.731, 2.815, 14.041], [4.617, 4.103, 19.01], [10.217, 5.078, 14.129], [0.328, 5.526, 12.835], [5.129, 9.634, 18.99]]}, "structure_after_r2SCAN": {"cell_angstrom": [10.5, 10.5, 28.0], "elements": "O Si O O Si O O O Si O O O Si Si O O Si O O Si Si Si O O O O O O O Si Si O O Si O Si Si O Si O O O O O O O Si O O Si O Si O Si O Si O O O Si O O O Si O O Si Si O O O O O O Hf O O Hf O Hf O Hf O O Hf O O O O O O Hf O O Hf Hf O O Hf O Hf O O O O O O Hf Hf Hf O Hf O Hf Hf O Hf O O O O Hf O O O Hf Hf O O Hf O O O Hf O O Hf O O O Hf O O O O O O O Be O O Be Be O Be Be Be Be O Be", "tags": "1110100111100111100000000110110111001101000010001111101001101001000010112221222212112121221121211111221121111122211211221122122112221211122212211111111111111111", "positions_angstrom": [[1.438, 7.561, 14.681], [9.108, 9.334, 12.352], [5.959, 6.16, 9.362], [5.727, 4.44, 7.537], [2.745, 8.171, 11.056], [9.86, 3.636, 6.137], [4.069, 10.345, 7.876], [7.514, 7.729, 10.546], [2.057, 0.695, 10.916], [6.772, 3.755, 9.768], [6.226, 7.081, 12.814], [3.89, 1.062, 5.533], [5.192, 7.603, 6.321], [7.181, 2.196, 9.928], [0.99, 4.715, 10.282], [3.276, 5.656, 9.243], [1.684, 5.947, 9.451], [2.062, 2.992, 5.886], [9.553, 6.292, 6.295], [6.739, 4.906, 8.694], [4.602, 10.347, 6.33], [10.162, 10.208, 6.763], [0.714, 2.523, 8.073], [4.682, 3.587, 5.449], [3.867, 2.398, 7.792], [8.765, 7.808, 12.782], [1.924, 1.054, 12.48], [0.279, 1.008, 5.966], [8.743, 2.022, 9.31], [8.479, 8.625, 9.61], [3.622, 2.554, 6.172], [1.604, 7.185, 10.496], [5.41, 8.954, 17.704], [7.603, 6.961, 11.98], [6.201, 0.14, 6.498], [4.479, 6.776, 9.165], [0.992, 6.764, 16.003], [0.7, 1.365, 10.392], [4.22, 1.172, 8.818], [3.331, 1.291, 10.143], [7.399, 4.626, 5.561], [4.439, 8.884, 5.623], [8.222, 4.952, 8.008], [5.248, 6.187, 5.527], [5.838, 1.379, 9.324], [1.017, 6.368, 8.003], [5.783, 4.693, 5.944], [9.318, 7.638, 8.631], [0.141, 5.926, 18.85], [0.712, 4.41, 11.868], [2.129, 9.617, 10.745], [2.747, 8.321, 14.181], [7.714, 10.176, 15.068], [8.778, 4.847, 6.462], [7.996, 5.397, 11.825], [7.301, 9.563, 7.001], [8.658, 9.953, 6.222], [3.637, 5.262, 13.613], [3.044, 8.021, 12.632], [10.303, 7.266, 7.387], [1.929, 3.55, 12.624], [10.142, 0.188, 8.317], [4.367, 7.405, 7.692], [6.883, 0.34, 13.773], [7.586, 9.566, 8.603], [0.325, 8.695, 6.733], [10.347, 1.604, 9.084], [0.586, 2.57, 6.458], [7.365, 2.18, 11.521], [6.732, 8.081, 6.598], [9.399, 9.413, 10.736], [4.144, 7.901, 10.281], [8.825, 9.866, 20.451], [5.326, 7.143, 20.651], [1.827, 8.617, 22.036], [2.286, 6.127, 16.803], [3.568, 2.222, 22.46], [0.072, 0.781, 20.93], [5.319, 4.614, 20.454], [0.073, 6.03, 20.937], [4.183, 2.668, 14.019], [5.328, 8.616, 22.041], [2.955, 1.263, 16.646], [10.113, 3.184, 12.144], [7.074, 0.779, 20.938], [0.607, 10.237, 16.388], [7.072, 2.219, 22.465], [0.078, 7.692, 16.907], [0.076, 9.912, 22.404], [1.824, 7.143, 20.648], [7.786, 10.268, 12.568], [9.436, 2.455, 18.285], [1.822, 1.893, 20.644], [5.759, 3.65, 18.022], [8.82, 3.366, 22.041], [9.758, 0.429, 15.308], [3.784, 0.421, 18.873], [2.663, 8.72, 17.66], [3.918, 0.868, 14.847], [8.401, 6.196, 16.417], [1.82, 3.365, 22.038], [7.079, 9.913, 22.414], [6.287, 4.376, 13.874], [0.176, 0.89, 18.831], [3.575, 7.473, 22.46], [2.48, 9.94, 14.329], [8.998, 4.306, 14.409], [6.913, 5.083, 17.235], [5.214, 6.106, 14.18], [1.804, 4.754, 18.345], [0.072, 2.218, 22.461], [3.574, 6.03, 20.935], [8.825, 7.143, 20.65], [8.053, 3.663, 12.738], [1.838, 10.49, 17.913], [8.823, 1.896, 20.648], [9.076, 7.16, 18.061], [0.204, 5.419, 15.549], [3.578, 9.915, 22.412], [0.077, 7.47, 22.465], [0.593, 3.323, 17.817], [4.645, 1.93, 17.838], [5.331, 9.864, 20.455], [5.324, 1.892, 20.651], [7.241, 6.16, 18.791], [8.827, 8.617, 22.038], [7.073, 6.028, 20.939], [6.968, 1.976, 13.984], [3.396, 3.404, 18.564], [3.573, 0.779, 20.934], [7.063, 4.661, 22.415], [1.83, 9.864, 20.451], [5.45, 1.063, 16.189], [5.32, 3.367, 22.04], [6.39, 0.748, 18.652], [8.719, 1.169, 16.921], [4.041, 7.416, 17.247], [8.814, 4.616, 20.457], [7.077, 7.469, 22.466], [1.82, 4.614, 20.454], [7.053, 10.193, 17.054], [0.065, 4.661, 22.411], [3.569, 4.664, 22.412], [0.487, 1.597, 14.308], [8.548, 3.836, 17.082], [10.288, 9.88, 13.36], [5.328, 10.423, 13.777], [4.008, 7.835, 15.104], [0.878, 2.334, 12.944], [3.846, 5.895, 18.767], [5.441, 6.055, 16.245], [9.198, 4.827, 15.915], [1.193, 0.188, 13.565], [8.263, 8.914, 17.783], [3.24, 3.844, 13.389], [5.745, 2.965, 14.029], [4.628, 4.403, 18.934], [10.22, 5.214, 14.08], [0.32, 5.642, 12.776], [5.164, 9.973, 18.91]]}, "run_times": ["melt and quench of 2 cells with the learned potential PET-MAD, 64 runs (160 atoms): 2,552 to 5,423 s each on 4 vCPUs (AMD EPYC, Intel Xeon).", "r²SCAN relaxation, 127 runs (160 atoms): 100 to 763 s each on 16 vCPUs (AMD EPYC, Intel Xeon).", "HSE06 single point, 4 runs (160 atoms): 381 to 795 s each on 16 vCPUs (AMD EPYC, Intel Xeon)."]}